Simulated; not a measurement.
{"formula": "Ir5CuGa6", "space_group": "P2/m", "property": "relaxed structure and formation energy", "method": {"name": "r²SCAN", "program": "our DFT code", "known_error": "On alloys and other crystals with few anions or none in our tests, it missed measured formation enthalpies by 0.05 eV per atom and volumes by 1.5% on average. Its competing phases and elements may have used any of our builds. Put on one zero, their energies agreed within 0.13 meV per atom in nine of ten, but about one magnetic run in fifty ended in another state."}, "notes": ["A learned potential took the relaxation's first steps, and DFT finished it. No distortion of lower symmetry was looked for, except any that an order of spins or orbitals brings, so the crystal may be unstable against one.", "The values with spin–orbit coupling rest on a further run, with no atom moved. All the others leave it out. In our tests on six compounds, our DFT code and VASP differed by 0.01 eV per atom on average in the coupling's effect on the formation energy.", "The hull is built from a list of measured and predicted phases of these elements, in the same method. Most of those were relaxed by a learned potential and then loosely by DFT, which in a few left the potential's cell as it was.", "In our tests the cohesive energies of 22 transition metals missed by 0.4 eV per atom on average, and a compound carries its elements' errors in proportion.", "The states at the Fermi level are averaged over about 0.1 eV.", "A label such as Ir1 counts that element's sites, in the structure's order.", "The formation energy is relative to fcc Ir, fcc Cu and α-Ga.", "Our list of phases has no other structure of this formula, so none was compared."], "values": {"formation_energy_eV_per_atom": -0.363, "energy_above_hull_meV_per_atom": 75, "cohesive_energy_eV_per_atom": 5.07, "band_gap_eV": 0.0, "states_at_fermi_level_per_eV_per_atom": 0.25, "unenhanced_sommerfeld_coefficient_mJ_per_K2_per_mol_of_atoms": 0.58, "density_g_per_cm3": 14.35, "volume_Å3_per_atom": 13.92, "magnetic_order": "none", "formation_energy_with_spin_orbit_eV_per_atom": -0.338, "band_gap_with_spin_orbit_eV": 0.0, "states_at_fermi_level_with_spin_orbit_per_eV_per_atom": 0.26, "dimensions_of_bonding": 3, "is_polar": false, "nearest_neighbours_Å": {"Ir–Ga": 2.52, "Cu–Ga": 2.62}, "neighbours": {"Ir1": "8 Ga (4 at 2.66 and 4 at 2.67 Å), 2 Ir at 2.86 Å and 2 Cu at 2.87 Å", "Ir2": "8 Ga at 2.52 to 2.73 Å and 4 Ir (1 at 2.86, 2 at 2.88 and 1 at 2.91 Å)", "Ir3": "8 Ga at 2.55 to 2.77 Å, 1 Cu at 2.75 Å and 3 Ir (2 at 2.88 and 1 at 3.09 Å)", "Cu": "8 Ga (4 at 2.62 and 4 at 2.71 Å) and 4 Ir (2 at 2.75 and 2 at 2.87 Å) [cuboctahedron]", "Ga1": "6 Ir (2 at 2.54, 2 at 2.61 and 2 at 2.66 Å), 2 Cu at 2.62 Å and 4 Ga (1 at 2.80, 2 at 2.91 and 1 at 2.94 Å) [cuboctahedron]", "Ga2": "7 Ir at 2.52 to 2.77 Å, 1 Cu at 2.71 Å and 4 Ga at 2.77 to 2.95 Å"}, "lowest_mixture_of_other_formulas": [{"formula": "Ir3Ga5", "space_group": "P-4n2", "share_of_atoms": 0.489, "formation_energy_eV_per_atom": -0.517, "structure_is_from": "the Materials Project"}, {"formula": "Ir6CuGa5", "space_group": "Cmmm", "share_of_atoms": 0.467, "formation_energy_eV_per_atom": -0.396, "structure_is_by_analogy": true}, {"formula": "Cu", "share_of_atoms": 0.044}], "energy_above_that_mixture_meV_per_atom": 75}, "structure": {"cell": {"a": 4.43, "b": 5.735, "c": 6.666, "beta": 99.53}, "sites": [["Ir", "1a", 0, 0, 0], ["Ir", "2m", 0.3675, 0, 0.6861], ["Ir", "2n", 0.3074, 0.5, 0.6736], ["Cu", "1b", 0, 0.5, 0], ["Ga", "2j", 0.5, 0.2561, 0], ["Ga", "4o", 0.1669, 0.243, 0.342]], "relaxed_in": "r²SCAN", "before_relaxation": {"source": "a calculated one from the Alexandria database", "space_group": "P2/m", "cell": {"a": 4.45, "b": 5.832, "c": 6.748, "beta": 100.51}, "sites": [["Ir", "1a", 0, 0, 0], ["Ir", "2m", 0.3429, 0, 0.6751], ["Ir", "2n", 0.3138, 0.5, 0.6772], ["Cu", "1b", 0, 0.5, 0], ["Ga", "2j", 0.5, 0.2505, 0], ["Ga", "4o", 0.1749, 0.2463, 0.3392]]}}, "notes_on_the_results": {"notes": ["No lower state came from starting with parallel spins."]}, "run_times": {"relaxation_and_ground_state": ["The learned potential PET-MAD, first guess at the structure, which DFT may not use (12 atoms): 11 s on 4 vCPUs (Intel Xeon).", "Our DFT code, r²SCAN single point, 2 runs (12 atoms): 25 s (192 k-points, light settings) and 26 s (60 k-points, spin-polarised) on 4 vCPUs (Intel Xeon).", "Our DFT code, r²SCAN single point, 3 runs (12 atoms): from 8 s (192 k-points, spin-polarised, light settings) to 24 s (528 k-points) on 16 vCPUs, summing to 47 s.", "Our DFT code, r²SCAN relaxation (12 atoms, 250 k-points, 10 steps): 41 s on 16 vCPUs (Intel Xeon).", "Our DFT code, r²SCAN single point with band energies (12 atoms, 270 k-points, bands at 400 k-points): 15 s on 16 vCPUs (AMD EPYC).", "Our DFT code, r²SCAN single point with density of states (12 atoms, 126 k-points, 1,008-point k-mesh for the density of states): 8 s on 16 vCPUs (AMD EPYC).", "Our DFT code, r²SCAN+SOC single point with density of states (12 atoms, 126 k-points, 1,008-point k-mesh for the density of states): 43 s on 16 vCPUs (AMD EPYC).", "Together these used 45 vCPU-minutes."]}}